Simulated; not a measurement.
{"formula": "Sr5Au4Sn", "space_group": "P4/mmm", "property": "optical response and colour of a metal", "method": {"name": "r²SCAN", "program": "dft", "known_error": "In our tests on 21 metals, its reflectance near 633 nm missed the measured one by 4 percentage points in the median, but by 19 to 28 in copper, TiN and AuAl₂, and in an earlier test by 38 in VN."}, "notes": ["The spectrum is that of independent particles, without local fields or spin–orbit coupling. The free electrons' damping isn't calculated, but taken as 0.1 eV. The transitions between bands are smeared by 0.1 eV, and their lifetimes, which would smooth peaks and dips, are left out.", "A reflectance is a flat surface's at normal incidence, and the colour is that of its mirror reflection in daylight. They and ε are means over polarisations. The film is free-standing and has that mean ε, and the sunlight is AM1.5G. The sphere is far smaller than the wavelength, and a value for a range is a mean over photon energy. The dip is the lowest clear local minimum from 390 to 750 nm, and its place is only rough.", "r²SCAN puts the filled d bands of Au too high, so any transitions from them begin too low, in a true metal by some tenths of an eV.", "The lowest plasmon is taken as the first energy at which ε₁ rises through zero with an ε₂ under 2, or under 5 if that zero is sharp. The strongest peak of energy loss can lie far higher."], "caution": "The crystal's structure or ground state is in some doubt; see the notes after the results.", "structure": {"cell": {"a": 3.817, "c": 19.637}, "sites": [["Sr", "1a", 0, 0, 0], ["Sr", "2g", 0, 0, 0.1934], ["Sr", "2g", 0, 0, 0.3877], ["Au", "2h", 0.5, 0.5, 0.0957], ["Au", "2h", 0.5, 0.5, 0.2887], ["Sn", "1d", 0.5, 0.5, 0.5]], "relaxed_in": "r²SCAN", "starting_structure": "a guess, made by putting other elements into a known structure and scaling its cell"}, "values": {"unscreened_plasma_energy_of_free_electrons_eV": 4.66, "least_unscreened_plasma_energy_over_polarisations_eV": 3.21, "polarisation_of_plasmon_and_onset": "across c", "lowest_plasmon_eV": 2.65, "interband_onset_eV": null, "width_of_clear_window_above_plasmon_eV": 0.0, "reflectance_percent": {"450 nm": 24, "550 nm": 48, "633 nm": 62, "650 nm": 65}, "permittivity_at_633_nm": {"ε1": -5.4, "ε2": 5.2}, "dip_in_reflectance": {"wavelength_nm": 450, "reflectance_percent": 24}, "interband_ε2": {"0.5 eV": 67, "0.75 eV": 21, "1 eV": 14, "1.25 eV": 12, "1.5 eV": 9.3, "2 eV": 4.9, "3 eV": 6.3, "5 eV": 4.3}, "plasmonic_quality_−ε1/ε2_at_633_nm": 1.0, "colour_CIELAB": {"L*": 75, "a*": 3, "b*": 25, "C*": 25}, "sunlight_absorbed_by_an_opaque_piece_percent": 37, "daylight_through_a_10_nm_film_percent": 57, "width_of_hyperbolic_range_eV": 0.0, "absorption_of_a_small_sphere_in_water_um2_per_um3": {"400 to 700 nm": 37, "700 to 1350 nm": 6.9}, "mean_interband_ε2_from_800_to_2500_nm": 19}, "ground_state": {"method": "r²SCAN", "program": "dft", "energy_above_hull_meV_per_atom": 65, "magnetic_order": "none"}, "notes_on_the_results": {"notes": ["The free electrons' plasma energy is 4.66 eV (5.2 across c and 3.2 along c). The plasmon is given for light polarised across c, where the crystal conducts best. With the transitions between bands, the lowest plasmon lies at 2.65 eV, where that polarisation's ε₁ rises through zero and ε₂, with the free electrons' part, is 3.2. With such a loss a zero counts only if its width is under a fifth of its energy, and this one's width is 0.45 eV. By axis, the lowest plasmons are: 2.65 eV across c and 6.88 eV (a zero at 0.30 eV is too damped) along c.", "Up to 8 eV, the mean ε₂ of the transitions between bands has local peaks of 8.2 at 3.4 eV and 4.8 at 5.4 eV. For light polarised across c, the ε₂ of the transitions between bands is already over 1 at 0.3 eV, the lowest energy that is looked at, so no onset is given. It is over 1 at the plasmon, so no clear window, in which it would stay under 1, opens there.", "At 633 nm, by axis, ε is −5.9 + 4.3i across c and −4.4 + 7.0i along c. Depending on the polarisation, it reflects 66% across c and 54% along c, a contrast of 13 points by the unrounded values.", "Between 0.5 and 5 eV, a small sphere of it in water absorbs with its most prominent peak at 2.28 eV, where its cross-section for each volume is 49 μm² per μm³ and ε is −2.7 + 4.1i. By 5 eV that cross-section has risen further, to 70. The sphere's plasmon needs ε₁ near −3.5 and a small ε₂.", "From 6.43 eV to 6.88 eV, ε₁ is negative for one polarisation and positive for another, and that is the widest of several such stretches. But to count as hyperbolic it has to be larger in size than ε₂ in both, and no such range is 0.05 eV wide. Within that stretch it comes nearest at 6.85 eV, where ε is 0.26 + 2.7i across c and −0.21 + 2.3i along c.", "The remaining notes are on the crystal's structure and ground state.", "The crystal's relaxation moved far from the starting structure."]}, "run_times": {"this_property": ["r²SCAN single point with independent-particle optics (10 atoms, 256 k-points, 128-point k-mesh for the optics, 176 bands, k·p interpolation between the k-points): 2.2 min on 4 vCPUs (AMD EPYC)."]}}